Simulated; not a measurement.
{"formula": "W4O10(PO4)", "space_group": "P2_12_12_1", "property": "surface energy and work function", "of": {"face": "(0 1 1)", "termination": "2 O, with 2 O at 0.12 Å and W2O2 at 0.30 Å beneath it as cut"}, "method": {"name": "r²SCAN on a slab", "program": "dft", "known_error": "In our r²SCAN tests, work functions were 0.2 eV too low on average and up to 0.7 (37 faces of 16 crystals), and five elements' mean surface energies within 21% of measurement; compounds' are untested."}, "notes": ["The surface stress is rough: in our test on one face of a metal, it went from 0.8 to 1.9 N/m with the mesh and the thickness.", "The cut breaks 11.1 W–O (1.85 to 2.03 Å) bonds per nm², for the two new faces together.", "The slab's atoms weren't shaken in DFT, so any distortion that orders the orbitals at the face may have been missed. In our tests with a U on six faces whose ions have a choice of orbitals, shaking lowered two surface energies, by 12 and 23%.", "The slab is bare and stoichiometric. A learned potential (PET-OMat) chose its cut and starting positions, from which r²SCAN relaxed it, with its middle held. A reconstruction may have been missed, and no other thickness was tried.", "The values leave out spin–orbit coupling."], "caution": "Some of these results are doubtful; see the notes after them.", "values": {"surface_energy_J_per_m2": 1.75, "work_function_eV": 7.08, "tensile_surface_stress_averaged_over_directions_N_per_m": -0.9, "outer_atoms_move_out_from_slab_middle_A": {"O": {"least": -0.36, "greatest": 0.15}}}, "structure": {"cell": {"a": 5.322, "b": 6.578, "c": 29.823}, "sites": [["W", "4a", 0.2423, 0.0722, 0.3721], ["W", "4a", 0.2443, 0.413, 0.4744], ["W", "4a", 0.2454, 0.09, 0.6783], ["W", "4a", 0.2464, 0.7552, 0.5754], ["P", "4a", 0.2358, 0.7174, 0.2866], ["O", "4a", 0.0159, 0.2624, 0.3392], ["O", "4a", 0.0201, 0.2703, 0.6555], ["O", "4a", 0.0177, 0.1118, 0.2079], ["O", "4a", 0.0215, 0.9343, 0.549], ["O", "4a", 0.0223, 0.6018, 0.4455], ["O", "4a", 0.033, 0.1036, 0.8975], ["O", "4a", 0.0324, 0.768, 0.0027], ["O", "4a", 0.0328, 0.4314, 0.108], ["O", "4a", 0.0462, 0.4227, 0.7984], ["O", "4a", 0.2363, 0.2213, 0.7373], ["O", "4a", 0.2464, 0.9253, 0.6292], ["O", "4a", 0.2443, 0.5813, 0.5263], ["O", "4a", 0.244, 0.2467, 0.4205], ["O", "4a", 0.2553, 0.0899, 0.8155]], "relaxed_in": "r²SCAN", "starting_structure": "a measured one from the Crystallography Open Database", "slab": {"atoms": 152, "thickness_A": 12.8, "surface_cell": {"a": 5.32, "b": 30.54, "gamma": 90.0}}}, "ground_state": {"method": "r²SCAN", "program": "dft", "energy_above_hull_meV_per_atom": 0, "magnetic_order": "none"}, "notes_on_the_results": {"notes": ["Relaxing moves O atoms by up to 1.7 Å, so the values are of a face that has rearranged, and may no longer end as it was cut.", "In r²SCAN+U (U = 3 eV on W) the crystal is a metal. Here it's relaxed and cut without the U, which our slabs keep only for closed shells, or for magnets with a clear gap. The slab's d or f electrons may still have settled in other orbitals than the crystal's, which isn't checked directly.", "The remaining notes are on the crystal's structure and ground state.", "The ground state's Fermi level lies about 0.4 eV above a gap of about 1.5 eV, with 4 electrons between them for every 76 atoms."]}, "run_times": {"this_property": ["The learned potential PET-OMat, first guess at the structure, which DFT may not use (76 atoms): 20 s on 4 vCPUs (AMD EPYC).", "The learned potential PET-OMat, screening and relaxations of candidate slabs, 6 runs: from 9 s (at most 112 atoms) to 34 min (at most 200 atoms, 6 faces) on 16 vCPUs, summing to 62 min.", "r²SCAN relaxation in a fixed cell, 4 runs (cell with vacuum): from 5.2 min (76 atoms, 42 k-points, 9 steps) to 40 min (152 atoms, 14 k-points, 16 steps) on 16 vCPUs (Intel Xeon), summing to 91 min.", "r²SCAN single point, 7 runs: from 4.0 min (76 atoms, 99 k-points, cell with vacuum) to 21 min (152 atoms, 22 k-points, cell with vacuum) on 16 vCPUs (Intel Xeon), summing to 63 min.", "Together these used 57 vCPU-hours.", "These runs were for 4 cuts of its faces together."]}}